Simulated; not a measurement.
{"formula": "C7H12Li2O11S", "space_group": "P-1", "property": "band gap", "method": {"name": "HSE06, without phonons or spin–orbit coupling, but for the values that name the coupling", "program": "dft", "known_error": "In our tests on 150 semiconductors to which it gave 1 to 4 eV, HSE06 missed the measured gap by 0.3 eV on average, and was up to about 1 eV too narrow in ionic ones."}, "notes": ["HSE06's band edges were sought on its k-mesh, at points where the ground state's bands lie at or near their edges, and where its own levels pointed to a narrower gap. So a place that symmetry doesn't fix is usually taken from those bands, and is only rough.", "Coordinates of k are in the reciprocal axes of the conventional cell."], "structure": {"cell": {"a": 7.455, "b": 7.765, "c": 11.476, "alpha": 100.93, "beta": 92.53, "gamma": 116.62}, "sites": [["Li", "2i", 0.0277, 0.4724, 0.1964], ["Li", "2i", 0.0408, 0.9047, 0.8504], ["H", "2i", 0.0873, 0.267, -0.0122], ["H", "2i", 0.1226, 0.4275, 0.6051], ["H", "2i", 0.2249, 0.6428, 0.9965], ["H", "2i", 0.2762, 0.3861, 0.0902], ["H", "2i", 0.2601, 0.0678, 0.7019], ["H", "2i", 0.3085, 0.5583, 0.8902], ["H", "2i", 0.3583, 0.0908, 1.0111], ["H", "2i", 0.407, 0.0066, 0.89], ["H", "2i", 0.36, 0.5626, 0.4131], ["H", "2i", 0.4328, 0.3262, 0.8874], ["H", "2i", 0.4945, 0.2568, 0.3888], ["H", "2i", 0.4829, 0.419, 0.7771], ["C", "2i", 0.0316, 0.2982, 0.4087], ["C", "2i", 0.1057, 0.8169, 0.4097], ["C", "2i", 0.1131, 0.8555, 0.5351], ["C", "2i", 0.248, 0.963, 0.3599], ["C", "2i", 0.2561, 0.0385, 0.6055], ["C", "2i", 0.3892, 0.1457, 0.4307], ["C", "2i", 0.3918, 0.1847, 0.5547], ["O", "2i", 0.0086, 0.2762, 0.2968], ["O", "2i", 0.0338, 0.3554, 0.6623], ["O", "2i", 0.0434, 0.8994, 0.1548], ["O", "2i", 0.1276, 0.3028, 0.0744], ["O", "2i", 0.1761, 0.4506, 0.4789], ["O", "2i", 0.2391, 0.7231, 0.1656], ["O", "2i", 0.219, 0.6178, 0.91], ["O", "2i", 0.3275, 0.0701, 0.9245], ["O", "2i", 0.4119, 0.0762, 0.1736], ["O", "2i", 0.4715, 0.4503, 0.8627], ["O", "2i", 0.4784, 0.6373, 0.3724], ["S", "2i", 0.2368, 0.9133, 0.2032]], "relaxed_in": "r²SCAN+rVV10", "starting_structure": "a measured one from the Crystallography Open Database"}, "values": {"band_gap_eV": 3.74, "gap_type": "indirect", "valence_top_at": "zone-boundary point k = (0.5, −0.5, 0)", "conduction_bottom_at": "near k = (0.23, 0.21, 0)", "least_direct_gap_eV": 3.77, "least_direct_gap_at": "near k = (0, 0.33, 0)", "band_gap_with_spin_orbit_eV": 3.74}, "ground_state": {"method": "r²SCAN+rVV10", "program": "dft", "energy_above_hull_meV_per_atom": 97, "band_gap_eV": 2.91, "magnetic_order": "none"}, "notes_on_the_results": {"notes": ["Spin–orbit coupling doesn't change the gap in r²SCAN on this structure, and so is taken not to change HSE06's.", "The remaining notes are on the crystal's structure and ground state.", "Its volume ends 6% smaller than in the measured structure from which it began. The calculation leaves out thermal and zero-point expansion."]}, "run_times": {"this_property": ["HSE06 single point with band energies (66 atoms, 18 k-points, bands at 8 k-points): 34 s on 32 vCPUs (AMD EPYC).", "r²SCAN single point, 2 runs (66 atoms): 11 s (18 k-points) and 23 s (75 k-points) on 16 vCPUs.", "r²SCAN single point with band energies, 2 runs (66 atoms, 18 k-points): 22 s (bands at 61 k-points) and 32 s (bands at 90 k-points) on 16 vCPUs (AMD EPYC).", "r²SCAN+SOC single point with band energies (66 atoms, 18 k-points, with a search for the band edges over many further k-points): 35 s on 16 vCPUs (AMD EPYC).", "Together these used 51 vCPU-minutes.", "Of these, the runs added for a study of the band edges with spin–orbit coupling (methods run: r²SCAN, r²SCAN+SOC) used 33 vCPU-minutes.", "A calculation may also rest on runs that weren't added for it."]}}